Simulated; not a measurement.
{"formula": "Na2PdPb", "space_group": "C2/m", "property": "relaxed structure and formation energy", "method": {"name": "r²SCAN", "program": "dft", "known_error": "On alloys and other crystals with few anions or none in our tests, it missed measured formation enthalpies by 0.05 eV per atom and volumes by 1.5% on average. Its competing phases and elements may have used any of our builds. Put on one zero, their energies agreed within 0.13 meV per atom in nine of ten, but about one magnetic run in fifty ended in another state."}, "notes": ["A learned potential took the relaxation's first steps, and DFT finished it. No distortion of lower symmetry was looked for, except any that an order of spins or orbitals brings, so the crystal may be unstable against one.", "The values with spin–orbit coupling rest on a further run, with no atom moved. All the others leave it out.", "The hull is built from a list of measured and predicted phases of these elements, in the same method. Most of those were relaxed by a learned potential and then loosely by DFT, which in a few left the potential's cell as it was.", "In our tests the cohesive energies of 22 transition metals missed by 0.4 eV per atom on average, and a compound carries its elements' errors in proportion.", "Without spin–orbit coupling, which lowers free atoms of Tl, Pb, Bi and Po, the cohesive energy is too high.", "The states at the Fermi level are averaged over about 0.1 eV.", "A label such as Na1 counts that element's sites, in the structure's order.", "The formation energy is relative to bcc Na, fcc Pd (ferromagnetic in r²SCAN, unlike the real metal; the moments lower that metal by about 10 meV per Pd atom) and fcc Pb."], "caution": "Some of these results are doubtful; see the notes after them.", "structure": {"cell": {"a": 11.098, "b": 4.933, "c": 8.303, "beta": 115.98}, "sites": [["Na", "2a", 0, 0, 0], ["Na", "2c", 0, 0, 0.5], ["Na", "4i", 0.3662, 0, 0.1809], ["Pd", "4i", 0.2206, 0, 0.3954], ["Pb", "4i", 0.3216, 0, 0.7599]], "relaxed_in": "r²SCAN", "before_relaxation": {"source": "a calculated one from the Alexandria database", "space_group": "C2/m", "cell": {"a": 11.224, "b": 4.999, "c": 8.377, "beta": 116.05}, "sites": [["Na", "2a", 0, 0, 0], ["Na", "2c", 0, 0, 0.5], ["Na", "4i", 0.3645, 0, 0.1791], ["Pd", "4i", 0.2202, 0, 0.3924], ["Pb", "4i", 0.3239, 0, 0.7585]]}}, "values": {"formation_energy_eV_per_atom": -0.264, "energy_above_hull_meV_per_atom": 22, "cohesive_energy_eV_per_atom": 2.53, "band_gap_eV": 0.0, "states_at_fermi_level_per_eV_per_atom": 0.42, "unenhanced_sommerfeld_coefficient_mJ_per_K2_per_mol_of_atoms": 1.0, "density_g_per_cm3": 5.85, "volume_Å3_per_atom": 25.54, "magnetic_order": "none", "formation_energy_with_spin_orbit_eV_per_atom": -0.273, "band_gap_with_spin_orbit_eV": 0.0, "states_at_fermi_level_with_spin_orbit_per_eV_per_atom": 0.44, "dimensions_of_bonding": 3, "is_polar": false, "nearest_neighbours_Å": {"Pd–Pb": 2.73, "Na–Pd": 2.88}, "neighbours": {"Na1": "2 Pd at 3.12 Å, 4 Pb at 3.24 Å and 6 Na (4 at 3.54 and 2 at 3.66 Å)", "Na2": "2 Pd at 2.93 Å (180° apart), 2 Pb at 3.26 Å and 4 Na at 3.44 Å", "Na3": "1 Pd at 2.88 Å, 4 Pb (1 at 3.28, 1 at 3.31 and 2 at 3.40 Å) and 5 Na (2 at 3.44, 2 at 3.54 and 1 at 3.66 Å)", "Pd": "3 Pb at 2.73 Å, 3 Na (1 at 2.88, 1 at 2.93 and 1 at 3.12 Å) and 2 Pd at 2.92 Å", "Pb": "3 Pd at 2.73 Å and 7 Na at 3.24 to 3.40 Å"}, "lowest_mixture_of_other_formulas": [{"formula": "Na3Pd2Pb2", "space_group": "R-3m", "share_of_atoms": 0.613, "formation_energy_eV_per_atom": -0.31, "structure_is_from": "Alexandria"}, {"formula": "Na15Pb4", "space_group": "I-43d", "share_of_atoms": 0.237, "formation_energy_eV_per_atom": -0.214, "structure_is_from": "the Materials Project"}, {"formula": "Na2Pd3Pb", "space_group": "R-3m", "share_of_atoms": 0.15, "formation_energy_eV_per_atom": -0.301, "structure_is_from": "OQMD"}], "energy_above_that_mixture_meV_per_atom": 22}, "notes_on_the_results": {"notes": ["Learned potentials relaxed some other structures of this formula and put them higher, and DFT didn't calculate them, so one may still be lower. The nearest is in space group F-43m, and is estimated to lie about 40 meV per atom higher.", "The relaxed crystal is itself among the listed phases, one from Alexandria.", "No lower state came from starting with parallel or opposed spins."]}, "run_times": {"relaxation_and_ground_state": ["The learned potential PET-MAD, first guess at the structure, which DFT may not use (8 atoms): 8 s on 4 vCPUs (AMD EPYC).", "r²SCAN single point, 5 runs (8 atoms): from 14 s (192 k-points, light settings) to 27 s (48 k-points, spin-polarised) on 4 vCPUs (Intel Xeon), summing to 86 s.", "r²SCAN single point, 8 runs: from 9 s (8 atoms, 192 k-points, spin-polarised, light settings) to 19 s (16 atoms, 96 k-points, spin-polarised, light settings) on 16 vCPUs (Intel Xeon), summing to 99 s.", "r²SCAN relaxation (8 atoms, 192 k-points, 5 steps): 10 s on 16 vCPUs (Intel Xeon).", "r²SCAN single point with band energies (8 atoms, 240 k-points, bands at 315 k-points): 16 s on 16 vCPUs (Intel Xeon).", "r²SCAN single point with density of states (8 atoms, 100 k-points, 800-point k-mesh for the density of states): 11 s on 16 vCPUs (Intel Xeon).", "r²SCAN+SOC single point with density of states (8 atoms, 100 k-points, 800-point k-mesh for the density of states): 44 s on 16 vCPUs (Intel Xeon).", "Together these used 54 vCPU-minutes."]}}